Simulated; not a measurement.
{"formula": "Fe3O2(PO4)2", "space_group": "P2_1/c", "property": "band gap and magnetic moments under pressure", "method": {"name": "r²SCAN+U (U = 2.5 eV on Fe), from cells of slightly less and more volume with the shape and atoms relaxed, at 0 K", "program": "dft", "known_error": "In our tests of r²SCAN on nine mostly stiff crystals without moments, the gap's dE/d ln V was on average 1.0 eV from the measured one and its dE/dP 7 meV per GPa, though a soft crystal's error per GPa can be many times that, and those tests say nothing of a magnet's slopes."}, "notes": ["The remaining notes are on the crystal's structure and ground state.", "In our tests on oxides, the gap in r²SCAN with a U missed measured ones by 0.5 eV on average, and was about as often too wide as too narrow.", "r²SCAN+U can choose the wrong magnetic order, or give one to a crystal that really has none."], "caution": "The crystal's structure or ground state is in some doubt; see the notes after the results.", "structure": {"cell": {"a": 7.351, "b": 7.249, "c": 7.329, "beta": 118.24}, "sites": [["Fe", "2a", 0, 0, 0], ["Fe", "4e", 0.2583, 0.2226, 0.774], ["P", "4e", 0.2541, 0.633, 0.9935], ["O", "4e", 0.0715, 0.7285, 0.4069], ["O", "4e", 0.2124, 0.5093, 0.8054], ["O", "4e", 0.2004, 0.1468, -0.0044], ["O", "4e", 0.252, 0.5168, 0.1646], ["O", "4e", 0.4527, 0.7406, 0.0668]], "relaxed_in": "r²SCAN+U (U = 2.5 eV on Fe)", "starting_structure": "a calculated one from the Materials Project"}, "values": {"gap_slope_with_pressure_meV_per_GPa": 38.9, "gap_slope_with_log_volume_eV": -4.15, "least_direct_gap_slope_with_log_volume_eV": -3.68, "log_moment_slope_with_log_volume": 0.12, "hydrostatic_bulk_modulus_GPa": 107}, "ground_state": {"method": "r²SCAN+U", "program": "dft", "energy_above_hull_meV_per_atom": 59, "band_gap_eV": 0.99, "magnetic_order": "antiferromagnetic"}, "notes_on_the_results": {"notes": ["With 2% less and more volume (steps of 0.02 in ln V), and the shape and atoms relaxed, in the same magnetic order, the pressure changes by +2.18 and −2.09 GPa, which is a bulk modulus of 107 GPa. Each 1% of volume changes a by 0.23%, b by 0.64% and c by 0.28%, and the angles too.", "The r²SCAN+U gap changes by +87 meV when squeezed and by −79 meV when stretched, so dE/d ln V is −4.15 eV and dE/dP is 38.9 meV per GPa.", "The least direct gap changes by +76 meV when squeezed and by −71 meV when stretched, so its dE/d ln V is −3.68 eV and its dE/dP is 34.4 meV per GPa.", "The integral of the spin density's size, which is 0.91 μB per atom, changes by −0.25% when squeezed and by +0.22% when stretched, so d ln m/d ln V is 0.12.", "The remaining notes are on the crystal's structure and ground state.", "Learned potentials relaxed some other structures of this formula and put them higher, and DFT didn't calculate them, so one may still be lower.", "In its magnetic order, a distortion shifts atoms by up to 0.02 Å, which is averaged out in the structure that is given."]}, "run_times": {"this_property": ["r²SCAN+U relaxation in a fixed cell, 9 runs (30 atoms, 5×5×5 k-mesh, spin-polarised): from 3.3 min (4 steps) to 6.3 min (7 steps) on 16 vCPUs (AMD EPYC), summing to 40 min.", "r²SCAN+U single point with band energies, 3 runs (30 atoms, 5×5×5 k-mesh, bands at 72 k-points, spin-polarised): 1.8 to 2.3 min each on 16 vCPUs (AMD EPYC), summing to 6.1 min.", "Together these used 12 vCPU-hours."]}}